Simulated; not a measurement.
{"formula": "CaLa2Te4", "space_group": "Cmcm", "property": "electric field gradients and quadrupole couplings", "method": {"name": "r²SCAN+rVV10", "program": "dft", "known_error": "In our tests on 74 crystals, 83 quadrupole couplings of various elements lay typically 10% from the measured ones, and within 25% four times in five, though small ones can be far off."}, "notes": ["The gradients are for atoms at rest. Vzz is the tensor's principal value of largest size. A coupling is the size of eQVzz/h, for the isotope's tabulated quadrupole moment Q (Stone, IAEA, INDC(NDS)-0833, 2021). A site's number counts its element's sites in the structure's order.", "Spin–orbit coupling is left out, which can move the gradients at and beside Te. In our tests it moved some heavy elements' by next to nothing, and Bi's in Bi₂Se₃ by over half.", "The remaining notes are on the crystal's structure and ground state.", "Without spin–orbit coupling, a narrow gap in r²SCAN+rVV10 of a compound of Sb, Te, Hg or Tl can be too wide as well as too narrow.", "With spin–orbit coupling a gap in r²SCAN+rVV10 is usually too narrow, so it needn't be nearer the real one than the gap without."], "caution": "Some of these results are doubtful; see the notes after them.", "structure": {"cell": {"a": 4.485, "b": 14.909, "c": 15.435}, "sites": [["Ca", "4c", 0, 0.1171, 0.25], ["La", "8f", 0, 0.3655, 0.073], ["Te", "4a", 0, 0, 0], ["Te", "4c", 0, 0.47, 0.25], ["Te", "8f", 0, 0.2782, 0.6224]], "relaxed_in": "r²SCAN+rVV10", "starting_structure": "a calculated one from the Alexandria database"}, "values": {"sites": {"Ca": {"Vzz_1e21_V_per_m2": 2.32, "asymmetry": 0.53, "isotope": "43Ca", "quadrupole_coupling_size_MHz": 2.29, "highest_NQR_line_MHz": 0.476}, "La": {"Vzz_1e21_V_per_m2": -2.59, "asymmetry": 0.25, "Vzz_axis": "towards a neighbouring Te", "isotope": "139La", "quadrupole_coupling_size_MHz": 12.9, "highest_NQR_line_MHz": 2.75}, "Te1": {"Vzz_1e21_V_per_m2": -2.92, "asymmetry": 0.36}, "Te2": {"Vzz_1e21_V_per_m2": 3.62, "asymmetry": 0.81}, "Te3": {"Vzz_1e21_V_per_m2": -5.29, "asymmetry": 0.28}}}, "ground_state": {"method": "r²SCAN+rVV10", "program": "dft", "energy_above_hull_meV_per_atom": 111, "magnetic_order": "none"}, "notes_on_the_results": {"notes": ["Where the asymmetry is near 1, Vzz's sign and axis say little.", "The remaining notes are on the crystal's structure and ground state.", "Another structure of this formula, one from the Materials Project in space group I-42d, lies 92 meV per atom below the crystal."]}, "run_times": {"this_property": ["r²SCAN+rVV10 single point with electric field gradients (14 atoms, 80 k-points): 48 s on 4 vCPUs (Intel Xeon)."]}}